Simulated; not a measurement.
{"step": "Cu(hfac)2* → Cu(hfac)* + hfac*", "abbreviations": {"hfac": "hexafluoroacetylacetonate, C5HO2F6"}, "face": "θ-CuAl₂(001)", "about": "Part of a network of reactions for the thermal atomic layer deposition of CuAl2 on itself. The slab was cut from the crystal at rev-vdW-DF2's lattice (a = 6.044, c = 4.870 Å), and is 7.1 Å thick, with its lowest 55% of atoms held and Al outermost. In rev-vdW-DF2 it had the lowest surface energy of 29 endings of 9 low-index faces that aren't polar, each in its smallest cell, at chemical potentials midway between those of the film's equilibria with its two neighbouring solids. In rev-vdW-DF2's tests of this slab with Cl, CO and an adatom, a finer k-mesh than the energies' moved an energy of adsorption by up to 0.07 eV (5.8%), a wider cell (where the site was the same) by 0.02 eV (1.8%), and more held layers by 0.10 eV (8.0%), where the percentages are of those energies' mean size. The film is taken to be this form of the crystal, though it may grow in another, or be amorphous.", "method": "Plane-wave PAW DFT in our DFT code. rev-vdW-DF2 made the structures and vibrations, from starts that learned potentials proposed, and r²SCAN+rVV10, optB88-vdW and RPBE are single points on those structures. optB88-vdW is close kin to rev-vdW-DF2, so their agreement shows little, and RPBE has no dispersion, so it binds large fragments too weakly. A star marks what is adsorbed. Each fragment is alone in its cell on a clean face, where a film that grows is crowded and rough. Energies are electronic, with no zero-point energy unless they say so. The slab is Al80Cu30, with its lowest 60 atoms held, in a cell of 1.83 nm² by 25 Å, with a dipole correction. Its k-mesh is 2×2 shifted for structures and 3×3 for energies, which are extrapolated from a Gaussian smearing of 0.2 eV. Each energy had a search for lower electronic states. rev-vdW-DF2's also tested for a magnet, and the other methods have spin only where it found one. Wavenumbers are with the slab held still, so by the reduced mass the stretch of a bond to one of its atoms is too low, by up to about half where that atom is much the lighter. Reactants and products are each at their lowest found, and apart, from runs that aren't among those timed here. For a metal complex that any cycle doses, a whole silane, H2, O2, O3 and N2O, that is only among the forms in which it lands from the gas. Free molecules and solids were relaxed in rev-vdW-DF2 too, in cells and meshes of their own, and each method has one cutoff for them and the slab. Atoms count as bonded within 1.22 times the sum of their covalent radii plus 0.1 Å, and hollows of different stacking aren't told apart.", "search": "The learned potential PET-MAD began 32 scans, and refined the lowest, which it also tried at 24 other places. Another learned potential climbed from 32 copies of the lowest tops. DFT tried 2 of the lowest paths, and a lower one may exist. Moves between sites and conformers are taken to be faster than the step. One calculator jumped between all these structures, which is the likely cause of any warning on its trajectory's energy.", "known_errors": ["Against 15 barriers of small molecules on Ru, Rh, Ir and NiAl, derived from measurements (three are those of functionals that match molecular beams, one of them RPBE), the mean absolute error was 0.41 eV (46% of the mean size) in rev-vdW-DF2, 0.50 (55%) in r²SCAN+rVV10, 0.35 (39%) in optB88-vdW and 0.16 (18%) in RPBE. On average rev-vdW-DF2 put the 7 from the gas 0.56 eV (77%) too low, the 5 splittings on the surface 0.29 eV (31%) too low and the 3 recombinations 0.28 eV (22%) too high. In rev-vdW-DF2, 29 differences between them of over 0.2 eV (0.87 on average) were 58% off, and 86% had the right sign. So rev-vdW-DF2 missed our pass mark (0.2 eV and 25%, with differences under 50% off and 85% right in sign). RPBE met it. Trends between faces are barely tested. No measured case had a halogen, a precursor or a large ligand, or was on Mo or a silicide.", "In all 26 whole reactions that were checked against tabulated enthalpies (of metal halides, carbonyls and RuO₄), all four methods put the way from the gaseous precursor to the film too far uphill, by a mean 1.6 to 1.9 eV a molecule (47% to 57% of the mean size). Their spread doesn't show this error, and how it's shared among the steps is unknown.", "A random 162 steps were searched again on PET-MAD alone, about three times as hard and from another seed. In rev-vdW-DF2 its top was over 0.1 eV lower (about 14% of a typical barrier) in 24, and that much higher in 11. Only 10 of the lower ones were converged saddles that lead to the products, and those were at most 0.5 eV lower.", "As a test of the program alone, VASP made r²SCAN+rVV10 single points on the same structures for 1099 steps of smaller fragments without spin. Its barriers differed from our DFT code's by a mean 0.004 eV (0.6% of their mean size), and by at most 0.03."], "outcome": "The top is a saddle that was converged on DFT's forces, with a negative curvature along its mode. DFT relaxations from its two sides gave the structures before and after it. Those could stop at 0.05 eV/Å, so either may be a shelf and no true minimum.", "top_above_the_reactants_eV": {"r²SCAN+rVV10": 0.54, "optB88-vdW": 0.29, "RPBE": 0.29}, "top_above_the_free_molecule_eV": {"r²SCAN+rVV10": -5.96, "optB88-vdW": -6.31, "RPBE": -2.99, "signs": "agree"}, "reaction_energy_eV": {"rev-vdW-DF2": -1.25, "r²SCAN+rVV10": -0.97, "optB88-vdW": -1.3, "RPBE": -1.08, "range": "0.33 eV, 29% of their mean size (0.33 eV without RPBE)", "signs": "agree"}, "rates": {"about": "By transition-state theory, at kT/h over the highest in free energy of the top and the two sides, with no tunnelling, diffusion or count of equivalent paths. Where two fragments meet, a constant is per site, and is to be multiplied by both coverages. The adsorbate's atoms vibrate harmonically on a rigid slab, with imaginary modes and those under 50 cm⁻¹ raised to that, which understates the entropy of what is loosely bound.", "°C": [200, 300, 400], "forward": {"rev-vdW-DF2_zero_point_change_to_the_top_eV": 0.0, "rev-vdW-DF2_prefactor_over_the_top_at_300_°C_per_s": "1.7e+12", "log10_rate_constant_per_s": {"rev-vdW-DF2": [8.5, 9.1, 9.6], "r²SCAN+rVV10": [6.5, 7.5, 8.2], "optB88-vdW": [9.2, 9.7, 10.1], "RPBE": [9.2, 9.7, 10.1], "range": [2.7, 2.2, 1.9], "range_without_RPBE": [2.7, 2.2, 1.9]}}, "backward": {"rev-vdW-DF2_zero_point_change_to_the_top_eV": 0.05, "rev-vdW-DF2_prefactor_over_the_top_at_300_°C_per_s": "3.0e+13", "log10_rate_constant_per_s": {"rev-vdW-DF2": [-4.1, -1.0, 1.2], "r²SCAN+rVV10": [-3.2, -0.3, 1.8], "optB88-vdW": [-4.0, -0.9, 1.2], "RPBE": [-1.6, 1.0, 2.9], "range": [2.5, 2.0, 1.7], "range_without_RPBE": [0.9, 0.7, 0.6]}}, "from_the_gas": {"about": "Of an ideal gas that is trapped at every collision, and then either leaves or takes this step, on 15 sites a nm².", "collisions_per_site_and_s_at_10_Pa": [3700.0, 3400.0, 3100.0], "log10_chance_per_collision": {"rev-vdW-DF2": [0.0, 0.0, 0.0], "r²SCAN+rVV10": [0.0, 0.0, 0.0], "optB88-vdW": [0.0, 0.0, 0.0], "RPBE": [0.0, 0.0, 0.0], "range": [0.0, 0.0, 0.0], "range_without_RPBE": [0.0, 0.0, 0.0]}}}, "in_rev-vdW-DF2": {"apart": {"Cu(hfac)2*": "Cu to 4 Al and 1 Cu; O to 1 Al (×3); C to 1 Al (×2); F to 1 Al; O to 2 Al", "Cu(hfac)*": "Cu to 3 Al and 1 Cu; O to 1 Al; C to 1 Al; O to 2 Al", "hfac*": "O to 2 Al (×2); C to 1 Al (×2); C to 2 Al"}, "along_the_path": {"before": {"eV_against_the_top_on_the_structures_mesh": -0.14, "parting_Cu1–O16_Å": 2.17, "bonded": "Cu to 3 Al; C to 1 Al (×3); O to 2 Al (×2); O to 1 Al"}, "top": {"eV_against_the_top_on_the_structures_mesh": 0.0, "parting_Cu1–O16_Å": 2.83, "bonded": "Cu to 2 Al; C to 1 Al (×3); O to 2 Al (×2); O to 1 Al"}, "after": {"eV_against_the_top_on_the_structures_mesh": -0.23, "parting_Cu1–O16_Å": 3.83, "bonded": "Cu to 3 Al and 1 Cu; C to 1 Al (×3); O to 2 Al (×2); O to 1 Al"}}, "at_the_top": {"bonds_to_the_slab_Å": {"Cu1–Al(s)": [2.31, 2.41], "C4–Al(s)": [2.25], "C6–Al(s)": [2.04], "O7–Al(s)": [1.85, 2.01], "O16–Al(s)": [1.81], "C20–Al(s)": [2.07], "O21–Al(s)": [1.85, 1.99]}, "own_bonds_Å": {"Cu1–O2": 1.9, "O2–C3": 1.26, "C3–C4": 1.42, "C4–C6": 1.53, "C6–O7": 1.47, "C6–C8": 1.52, "C8–F9": 1.36, "C8–F10": 1.37, "C8–F11": 1.35, "C3–C12": 1.55, "C12–F13": 1.36, "C12–F14": 1.35, "C12–F15": 1.35, "O16–C17": 1.34, "C17–C18": 1.35, "C18–C20": 1.49, "C20–O21": 1.47, "C20–C22": 1.52, "C22–F23": 1.39, "C22–F24": 1.35, "C22–F25": 1.35, "C17–C26": 1.51, "C26–F27": 1.38, "C26–F28": 1.35, "C26–F29": 1.35}, "bader_charge_e": -5.44, "bader_charges_e": {"Cu1": -0.34, "O2": -1.12, "C3": 0.83, "C4": -0.42, "C6": -0.09, "O7": -1.4, "C8": 1.7, "F9": -0.64, "F10": -0.65, "F11": -0.62, "C12": 1.75, "F13": -0.64, "F14": -0.63, "F15": -0.61, "O16": -1.34, "C17": 0.6, "C18": -0.05, "C20": -0.09, "O21": -1.41, "C22": 1.69, "F23": -0.68, "F24": -0.62, "F25": -0.63, "C26": 1.72, "F27": -0.64, "F28": -0.62, "F29": -0.63}, "work_function_eV": {"clean": 4.06, "with_it": 4.84}, "largest_move_of_a_slab_atom_Å": 0.74, "wavenumbers_cm-1": "41i 27 32 37 42 48 52 52 54 64 67 71 82 101 115 129 137 144 164 168 169 183 221 229 236 241 265 283 286 305 307 336 352 360 362 415 428 462 468 486 488 496 506 511 514 548 562 594 596 620 627 660 678 686 707 731 738 771 778 828 837 838 887 931 936 980 990 1019 1051 1061 1086 1089 1098 1108 1113 1118 1127 1180 1187 1213 1262 1331 1387 1512 1637 3004 3112", "structure_Å": "Cu1 0.00 0.00 1.65; O2 -0.99 0.70 3.11; C3 -1.96 1.50 3.02; C4 -3.10 1.42 2.18; H5 -3.84 2.19 2.43; C6 -3.86 0.13 1.84; O7 -3.06 -0.97 1.27; C8 -4.51 -0.43 3.09; F9 -5.42 0.44 3.59; F10 -5.19 -1.59 2.81; F11 -3.64 -0.73 4.08; C12 -1.78 2.76 3.90; F13 -2.68 3.75 3.62; F14 -0.54 3.28 3.75; F15 -1.94 2.43 5.20; O16 1.02 -2.61 1.99; C17 1.51 -3.51 2.86; C18 1.25 -4.83 2.90; H19 1.75 -5.44 3.65; C20 0.31 -5.55 2.00; O21 -0.66 -4.65 1.36; C22 -0.44 -6.56 2.85; F23 -1.45 -7.19 2.14; F24 -1.06 -6.02 3.92; F25 0.40 -7.52 3.30; C26 2.49 -2.87 3.82; F27 3.55 -2.32 3.13; F28 1.92 -1.85 4.51; F29 3.01 -3.74 4.71; Al(s) -1.68 -0.70 0.06; Al(s) 1.34 -0.39 -0.19; Al(s) -2.41 2.46 0.31; Al(s) -5.09 0.55 0.26; Al(s) -3.93 -2.48 0.27; Al(s) 0.23 -3.12 0.45; Al(s) 1.35 -6.18 0.32; Al(s) -1.95 -4.98 0.06"}}, "doubts": ["Some of these results are doubtful; see the notes after them."], "notes_on_the_results": {"doubts": ["hfac* moves an atom of the slab by 0.89 Å, so it doesn't simply lie on the face as that was cut.", "On PET-MAD the molecule broke as it landed in 41 of 112 tries, so it probably also has a faster way to split than this one."]}, "run_times": ["a search for a fragment's poses with the learned potential PET-MAD (139 atoms): 3,090 s on 16 vCPUs (AMD EPYC).", "a search for a step's saddles with the learned potential PET-MAD (139 atoms): 2,222 s on 16 vCPUs (AMD EPYC).", "rev-vdW-DF2 search for a saddle and its ends in our DFT code, with the learned potential PET-MAD choosing the steps (139 atoms): 2,414 s on 16 vCPUs (AMD EPYC).", "rev-vdW-DF2 relaxation of a slab in our DFT code (110 atoms): 31 s on 16 vCPUs (AMD EPYC).", "rev-vdW-DF2 single point on a slab in our DFT code, with a search for lower electronic states, 3 runs (110 to 139 atoms): 31 to 263 s each on 16 vCPUs (AMD EPYC).", "r²SCAN+rVV10 single point on a slab in our DFT code, with a search for lower electronic states, 2 runs (110 to 139 atoms): 165 to 274 s each on 16 vCPUs (AMD EPYC).", "optB88-vdW single point on a slab in our DFT code, with a search for lower electronic states, 2 runs (110 to 139 atoms): 66 to 142 s each on 16 vCPUs (AMD EPYC).", "RPBE single point on a slab in our DFT code, with a search for lower electronic states, 2 runs (110 to 139 atoms): 41 to 85 s each on 16 vCPUs (AMD EPYC).", "searches for saddles and their ends with a learned potential, and not DFT (139 atoms): 23 s on one shared H100.", "rev-vdW-DF2 force constants of an adsorbate by finite differences in our DFT code, 5 runs (139 atoms): 876 to 1,308 s each on 16 vCPUs (AMD EPYC)."]}